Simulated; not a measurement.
{"formula": "PtTeSe", "space_group": "P3m1", "property": "Bader charges", "method": {"name": "r²SCAN+rVV10, with Bader's analysis of the density", "program": "our DFT code", "known_error": "In our tests on over 100 crystals, our DFT code's and VASP's mean charges of an element differed by 0.01 e in the median, and by about 0.3 e at most, in perchlorates, where our DFT code's match a calculation with all the electrons."}, "notes": ["A Bader charge is not an oxidation state: in a salt it's usually smaller, and in an alloy it also counts how the atoms share the space.", "Our own script averages the atoms' charges, and gives any maximum of the density on a bond between two like atoms of a non-metal or metalloid to those atoms.", "Electrons between the atoms, as in an electride, count as an atom's unless the density has a maximum there.", "The values leave out spin–orbit coupling."], "values": {"mean_charges_e": {"Pt": -0.19, "Te": 0.42, "Se": -0.23}, "mean_basin_volumes_Å3": {"Pt": 19.7, "Te": 25.4, "Se": 22.8}}, "structure": {"cell": {"a": 3.905, "c": 5.142}, "sites": [["Pt", "1a", 0, 0, 0], ["Te", "1b", "1/3", "2/3", 0.2698], ["Se", "1c", "2/3", "1/3", 0.7543]], "relaxed_in": "r²SCAN+rVV10", "starting_structure": "a calculated one from the Materials Project"}, "ground_state": {"method": "r²SCAN+rVV10", "program": "our DFT code", "energy_above_hull_meV_per_atom": 14, "magnetic_order": "none"}, "run_times": {"this_property": ["Our DFT code, r²SCAN+rVV10 single point with Bader charges (3 atoms, 3,757 k-points): 28 s on 4 vCPUs (AMD EPYC)."]}}